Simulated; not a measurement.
{"formula": "Hf4AlGeN2", "space_group": "P-6m2", "property": "relaxed structure and formation energy", "method": {"name": "r²SCAN", "program": "dft", "known_error": "On compounds other than oxides and halides in our tests, it missed measured formation enthalpies by 0.06 eV per atom and volumes by 1.6% on average. Its competing phases and elements may have used any of our builds. Put on one zero, their energies agreed within 0.13 meV per atom in nine of ten, but about one magnetic run in fifty ended in another state."}, "notes": ["A learned potential took the relaxation's first steps, and DFT finished it. No distortion of lower symmetry was looked for, except any that an order of spins or orbitals brings, so the crystal may be unstable against one.", "The values with spin–orbit coupling rest on a further run, with no atom moved. All the others leave it out.", "The hull is built from a list of measured and predicted phases of these elements, in the same method. Most of those were relaxed by a learned potential and then loosely by DFT, which in a few left the potential's cell as it was.", "In our tests the cohesive energies of 22 transition metals missed by 0.4 eV per atom on average, and a compound carries its elements' errors in proportion.", "The states at the Fermi level are averaged over about 0.1 eV.", "A label such as Hf1 counts that element's sites, in the structure's order.", "The formation energy is relative to hcp Hf, fcc Al, diamond Ge and N₂ molecules.", "Our list of phases has no other structure of this formula, so none was compared."], "values": {"formation_energy_eV_per_atom": -1.178, "energy_above_hull_meV_per_atom": 114, "cohesive_energy_eV_per_atom": 6.49, "band_gap_eV": 0.0, "states_at_fermi_level_per_eV_per_atom": 0.33, "unenhanced_sommerfeld_coefficient_mJ_per_K2_per_mol_of_atoms": 0.78, "density_g_per_cm3": 11.36, "volume_Å3_per_atom": 15.37, "magnetic_order": "none", "formation_energy_with_spin_orbit_eV_per_atom": -1.178, "band_gap_with_spin_orbit_eV": 0.0, "states_at_fermi_level_with_spin_orbit_per_eV_per_atom": 0.33, "dimensions_of_bonding": 3, "is_polar": false, "nearest_neighbours_Å": {"Hf–N": 2.24, "Hf–Ge": 2.81, "Hf–Al": 2.93}, "neighbours": {"Hf1": "3 N at 2.24 Å, 3 Ge at 2.81 Å and 9 Hf (3 at 3.14 and 6 at 3.20 Å)", "Hf2": "3 N at 2.24 Å, 3 Al at 2.93 Å and 9 Hf (3 at 3.14 and 6 at 3.20 Å)", "Al": "6 Hf at 2.93 Å and 6 Al at 3.20 Å [anticuboctahedron]", "Ge": "6 Hf at 2.81 Å", "N": "6 Hf at 2.24 Å [NHf₆ octahedron]"}, "shortest_distances_of_other_pairs_Å": {"Ge–Ge": 3.2}, "lowest_mixture_of_other_formulas": [{"formula": "HfN", "space_group": "P6_3/mmc", "share_of_atoms": 0.5, "formation_energy_eV_per_atom": -1.918, "structure_is_from": "OQMD"}, {"formula": "Hf3Ge2", "space_group": "P4/mbm", "share_of_atoms": 0.312, "formation_energy_eV_per_atom": -0.759, "structure_is_from": "the Materials Project"}, {"formula": "HfAl2", "space_group": "P6_3/mmc", "share_of_atoms": 0.188, "formation_energy_eV_per_atom": -0.512, "structure_is_from": "the Materials Project"}], "energy_above_that_mixture_meV_per_atom": 114}, "structure": {"cell": {"a": 3.198, "c": 13.885}, "sites": [["Hf", "2g", 0, 0, 0.3474], ["Hf", "2h", "1/3", "2/3", 0.1642], ["Al", "1a", 0, 0, 0], ["Ge", "1d", "1/3", "2/3", 0.5], ["N", "2i", "2/3", "1/3", 0.2558]], "relaxed_in": "r²SCAN", "before_relaxation": {"source": "a calculated one from the Open Quantum Materials Database", "space_group": "P-6m2", "cell": {"a": 3.204, "c": 13.903}, "sites": [["Hf", "2g", 0, 0, 0.3464], ["Hf", "2h", "1/3", "2/3", 0.1636], ["Al", "1a", 0, 0, 0], ["Ge", "1d", "1/3", "2/3", 0.5], ["N", "2i", "2/3", "1/3", 0.2546]]}}, "notes_on_the_results": {"notes": ["Through its 3 N, each Hf shares edges with 3 Hf, and corners with 9 Hf (Hf–N–Hf 91 to 180°). That count leaves out Al and Ge.", "The HfN in the mixture lies 39 meV per atom below a measured form, which is in space group Fm-3m (COD 1539063).", "No lower state came from starting with parallel spins."]}, "run_times": {"relaxation_and_ground_state": ["The learned potential PET-MAD, first guess at the structure, which DFT may not use (8 atoms): 11 s on 4 vCPUs (AMD EPYC).", "r²SCAN single point, 5 runs (8 atoms): from 13 s (363 k-points, light settings) to 36 s (900 k-points) on 4 vCPUs (Intel Xeon), summing to 1.9 min.", "r²SCAN relaxation (8 atoms, 432 k-points, 6 steps): 40 s on 4 vCPUs (Intel Xeon).", "r²SCAN relaxation (8 atoms, 900 k-points, 4 steps): 14 s on 16 vCPUs (Intel Xeon).", "r²SCAN single point with band energies (8 atoms, 432 k-points, bands at 164 k-points): 65 s on 4 vCPUs (Intel Xeon).", "r²SCAN single point with density of states (8 atoms, 243 k-points, 1,944-point k-mesh for the density of states): 39 s on 4 vCPUs (Intel Xeon).", "r²SCAN+SOC single point with density of states (8 atoms, 243 k-points, 1,944-point k-mesh for the density of states): 17 s on 16 vCPUs (AMD EPYC).", "Together these used 26 vCPU-minutes."]}}